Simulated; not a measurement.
{"formula": "MoS2", "space_group": "P6_3/mmc", "property": "a dopant's or impurity's charge states, levels and formation energy", "of": {"defect": "Rh on Mo's site"}, "series": ["Guests on Mo's site in MoS2 (P6_3/mmc)", "Rh on Mo's site in different crystals"], "results": {"r²SCAN+rVV10": {"method": {"name": "r²SCAN+rVV10 supercell at one k-point, searched from several starting structures in PBEsol, corrected for its size, and set against HSE06's band edges, with the energies of the states that are stable or nearly so from a larger supercell of 114 atoms at four k-points", "program": "VASP 6.6.1 for the supercells and the alignment of the band edges, and our DFT code for the host's permittivities, gap in HSE06 and competing phases, with our own scripts for the search, the relaxations and the size correction", "known_error": "As it's run here, against 33 measured levels of 4d and 5d metals on a site (21 in Si or Ge), this method was 0.18 eV off on average, or 14% of the gap (35% at worst), and mostly too high, where guessing mid-gap is 26% off. Any that it didn't find in the gap (5) count as at its edge. That passed our mark. The tests of the method as it's run here weren't blind: the calculation, and our rules for which values count, were refined after results on those cases had been seen, though nothing was fitted to them. Formation energies were checked only for 8 interstitial 3d metals in Si, and were 0.43 eV (16%) from measured ones on average, and mostly too low.", "formation_energies": "They are VASP's, all shifted by under 0.01 eV, which is our DFT code's difference from it on single points at a charge of 0, each with its own elements. That is because VASP's PAW files here are lighter."}, "values": {"host_band_gap_in_HSE06_eV": 1.48, "stable_charges": [1, 0, -1, -2], "transition_levels": [{"charges": "+1/0", "above_valence_band_eV": 0.41, "below_conduction_band_eV": 1.07}, {"charges": "0/-1", "above_valence_band_eV": 0.76, "below_conduction_band_eV": 0.72}, {"charges": "-1/-2", "above_valence_band_eV": 1.31, "below_conduction_band_eV": 0.17}], "formation_energy_with_fermi_level_at_valence_band_top_eV": {"+1": 2.45, "0": 2.86, "-1": 3.61, "-2": 4.92, "-3": 6.68}, "formation_energy_with_fermi_level_in_mid_gap_eV": 2.86, "growth_for_these_energies": {"favours_the_defect": "most", "chemical_potentials_from_elements_at_0_K_eV": {"Rh": -1.17, "Mo": -2.38}, "in_equilibrium_with": ["solid RhS₂ (structure by analogy)"]}, "unpaired_electrons": {"+1": null, "0": null, "-1": 0, "-2": 1}}, "bader_charges": {"method": "Bader's partition of r²SCAN+rVV10's density in our DFT code, on VASP's structures and spins, in units of e. They are usually much smaller than formal charges.", "by_the_cell's_charge": {"+1": {"guest": 0.43, "atom_that_it_replaces": 1.32, "nearest_neighbours": [{"element": "S", "count": 6, "mean_charge": -0.47, "in_the_perfect_crystal": -0.66}]}, "0": {"guest": 0.38, "atom_that_it_replaces": 1.32, "nearest_neighbours": [{"element": "S", "count": 5, "mean_charge": -0.54, "in_the_perfect_crystal": -0.66}]}, "−1": {"guest": 0.35, "atom_that_it_replaces": 1.32, "nearest_neighbours": [{"element": "Mo", "count": 1, "mean_charge": 1.33, "in_the_perfect_crystal": 1.32}, {"element": "S", "count": 5, "mean_charge": -0.57, "in_the_perfect_crystal": -0.66}]}, "−2": {"guest": 0.36, "atom_that_it_replaces": 1.32, "nearest_neighbours": [{"element": "Mo", "count": 1, "mean_charge": 1.32, "in_the_perfect_crystal": 1.32}, {"element": "S", "count": 5, "mean_charge": -0.61, "in_the_perfect_crystal": -0.66}]}}}, "second_code": {"method": "Our DFT code repeated the stable states in r²SCAN+rVV10 as single points on VASP's structures and spins, with its own PAW files and its own energies of the elements. It then searched each for a lower electronic state, with the spin free and the atoms held. The structures, the band edges, any change in a larger supercell and any hydrogen-like estimate are taken from the first calculation, so those aren't checked.", "levels_above_valence_band": {"(+1/0)": {"VASP_eV": 0.41, "dft_eV": 0.42, "difference_as_percent_of_the_gap": 0.5}, "(0/−1)": {"VASP_eV": 0.76, "dft_eV": 0.74, "difference_as_percent_of_the_gap": -1.1}, "(−1/−2)": {"VASP_eV": 1.31, "dft_eV": 1.28, "difference_as_percent_of_the_gap": -1.6}}, "formation_energy_from_the_elements_in_mid_gap": {"VASP_eV": 4.06, "dft_eV": 4.07, "difference_as_percent": 0.1}, "search_by_charge": {"+1": "It found no state more than 0.05 eV lower.", "0": "It found no state more than 0.05 eV lower.", "−1": "It found no state more than 0.05 eV lower.", "−2": "It found no state more than 0.05 eV lower."}}, "g0w0": {"method": "Our DFT code ran G₀W₀ from r²SCAN, without spin–orbit coupling, on the host's own cell, with a k-mesh of 5×5×2, and on the defect's closed shells, with the supercell's 54 sites and one k-point. A closed shell's quasiparticle gives the level with the atoms held, and our own code corrects that for the cell's size, taking its charge as a point. It also adds the change that treating the layers as dielectric slabs makes to r²SCAN+rVV10's level in that cell. VASP's energy of the relaxation that follows is added where an electron leaves, and subtracted where one arrives. A level that takes several electrons at once is the mean of its steps. These levels weren't converged in the cell's size or checked against measurements, and a d or f level can depend strongly on the functional from which G₀W₀ starts.", "host's_gap_eV": 1.41, "levels": {"(+1/0)": {"r²SCAN+rVV10's_level_as_percent_of_HSE06's_gap": 28, "G₀W₀'s_level_above_its_valence_band_eV": 0.3, "as_percent_of_its_gap": 21, "steps": [{"from_charge": 1, "to_charge": 0, "G₀W₀'s_level_with_the_atoms_held_eV": 0.54, "r²SCAN+rVV10's_relaxation_energy_eV": 0.16, "change_in_a_larger_supercell_eV": -0.08}]}, "(0/−1)": {"r²SCAN+rVV10's_level_as_percent_of_HSE06's_gap": 51, "G₀W₀'s_level_above_its_valence_band_eV": 0.71, "as_percent_of_its_gap": 51, "steps": [{"from_charge": -1, "to_charge": 0, "G₀W₀'s_level_with_the_atoms_held_eV": 0.58, "r²SCAN+rVV10's_relaxation_energy_eV": 0.14}]}, "(−1/−2)": {"r²SCAN+rVV10's_level_as_percent_of_HSE06's_gap": 88, "G₀W₀'s_level_above_its_valence_band_eV": 1.37, "as_percent_of_its_gap": 97, "steps": [{"from_charge": -1, "to_charge": -2, "G₀W₀'s_level_with_the_atoms_held_eV": 1.53, "r²SCAN+rVV10's_relaxation_energy_eV": 0.05, "change_in_a_larger_supercell_eV": -0.11}]}}}}, "HSE06": {"method": {"name": "HSE06 supercell at one k-point, with the atoms relaxed from where r²SCAN+rVV10 left them after a search in PBEsol, and corrected for its size, with r²SCAN+rVV10's changes of energy in a larger supercell of 114 atoms at four k-points", "program": "Our DFT code, after the semilocal runs in VASP 6.6.1, with our own scripts for the search, the relaxations and the size correction", "known_error": "As it's run here, against 33 measured levels of 4d and 5d metals on a site (21 in Si or Ge), this method was 0.12 eV off on average, or 10% of the gap (32% at worst), and mostly too high, where guessing mid-gap is 26% off. Any that it didn't find in the gap (6) count as at its edge. That passed our mark. The tests of the method as it's run here weren't blind: the calculation, and our rules for which values count, were refined after results on those cases had been seen, though nothing was fitted to them."}, "values": {"host_band_gap_eV": 1.35, "stable_charges": [1, 0, -1, -2], "transition_levels": [{"charges": "+1/0", "above_valence_band_eV": 0.35, "below_conduction_band_eV": 1.0}, {"charges": "0/-1", "above_valence_band_eV": 0.59, "below_conduction_band_eV": 0.76}, {"charges": "-1/-2", "above_valence_band_eV": 1.15, "below_conduction_band_eV": 0.2}], "capture_of_a_carrier": {"check_of_the_relaxation_energy": {"method": "r²SCAN+rVV10 in VASP, on its own structures, corrected for each cell's size", "in_the_first_supercell_at_one_k_point_eV": 0.1, "in_114_atoms_with_four_k_points_eV": 0.11}, "charge_before": 0, "captures": "electron", "zero_phonon_line_eV": 0.76, "relaxation_energy_eV": 0.14, "mean_phonon_energy_meV": 23, "huang_rhys_factor": 5.8, "classical_barrier_to_nonradiative_capture_eV": 0.71, "emission_peak_if_radiative_eV": 0.62, "emission_width_at_300_K_eV": 0.2}}}, "DD-RSH-CAM": {"method": {"name": "DD-RSH-CAM supercell at one k-point, with the atoms relaxed from where r²SCAN+rVV10 left them after a search in PBEsol, and corrected for its size, with r²SCAN+rVV10's changes of energy in a larger supercell of 114 atoms at four k-points", "program": "Our DFT code, after the semilocal runs in VASP 6.6.1, with our own scripts for the search, the relaxations and the size correction", "known_error": "As it's run here, against 31 measured levels of 4d and 5d metals on a site (21 in Si or Ge), this method was 0.17 eV off on average, or 13% of the gap (32% at worst), and mostly too high, where guessing mid-gap is 25% off. Any that it didn't find in the gap (6) count as at its edge. That passed our mark. It gave no value for 2 more. The tests of the method as it's run here weren't blind: the calculation, and our rules for which values count, were refined after results on those cases had been seen, though nothing was fitted to them."}, "values": {"host_band_gap_eV": 1.38, "stable_charges": [1, 0, -1, -2], "transition_levels": [{"charges": "+1/0", "above_valence_band_eV": 0.29, "below_conduction_band_eV": 1.08}, {"charges": "0/-1", "above_valence_band_eV": 0.61, "below_conduction_band_eV": 0.76}, {"charges": "-1/-2", "above_valence_band_eV": 1.13, "below_conduction_band_eV": 0.25}], "capture_of_a_carrier": {"check_of_the_relaxation_energy": {"method": "r²SCAN+rVV10 in VASP, on its own structures, corrected for each cell's size", "in_the_first_supercell_at_one_k_point_eV": 0.1, "in_114_atoms_with_four_k_points_eV": 0.11}, "charge_before": 0, "captures": "electron", "zero_phonon_line_eV": 0.76, "relaxation_energy_eV": 0.12, "mean_phonon_energy_meV": 23, "huang_rhys_factor": 5.4, "classical_barrier_to_nonradiative_capture_eV": 0.82, "emission_peak_if_radiative_eV": 0.64, "emission_width_at_300_K_eV": 0.19}}}}, "formation_energy_from_the_elements_in_mid_gap": {"about": "The guest comes from its element at 0 K, and any atom that it replaces returns to its own, so no compound limits their chemical potentials. The Fermi level is in the middle of HSE06's gap, and each method has its own lowest charge there. The elements have r²SCAN's structures and magnetic orders in each method, but for weak moments and moves worth under 0.05 eV, and any change that r²SCAN found in a larger supercell is added in each. Unless it's noted otherwise, the r²SCAN and rev-vdW-DF2 values are VASP's, shifted by our DFT code's difference from it on single points in r²SCAN. The HSE06 value comes from the same code and supercells as its levels, with no dispersion forces. The rev-vdW-DF2 value comes from single points in VASP on r²SCAN's structures and spins, at each charge within 0.5 eV of the lowest in r²SCAN. HSE06's and rev-vdW-DF2's formation energies haven't been checked against measurements. The charge in mid-gap is 0 in r²SCAN+rVV10, −1 in HSE06, −1 in rev-vdW-DF2. HSE06's value rests on elemental Mo and Rh, and a hybrid is poorly suited to a metal with partly filled d bands.", "r²SCAN+rVV10": {"program": "VASP, shifted towards our DFT code", "charge": 0, "energy_eV": 4.07}, "HSE06": {"program": "our DFT code", "charge": -1, "energy_eV": 3.84, "by_charge_with_fermi_level_at_valence_band_top_eV": {"+1": 3.57, "0": 3.93, "−1": 4.52, "−2": 5.67}}, "rev-vdW-DF2": {"program": "VASP, shifted towards our DFT code", "charge": -1, "energy_eV": 3.96}, "agreement": {"on_the_sign": "they agree", "spread_eV": 0.23, "spread_as_percent_of_the_mean_size": 6}}, "explaining_quantities": {"about": "These are for the first supercell, and the charges that came out stable, except those whose energy is only an estimate. Each functional relaxes from the last one's structure, and stops once it's predicted to gain under 8 meV more (16 in r²SCAN, after its first step), so distances may be a few hundredths of an Å off its own minimum, or still the last one's. One k-point can split bonds that should be equal, by as much as 6% for a soft centre in a narrow gap, and so a splitting of that size doesn't show a real distortion. A guest's move off its site may be false too. Orbitals are Kohn–Sham ones at the supercell's one k-point, which misses the band edges, and count from that functional's own valence-band top with no correction for the cell's charge, so they aren't transition levels. The nearest atoms needn't all be bonded.", "host_band_edges_on_r²SCAN+rVV10's_structure_with_the_mean_potentials_aligned": {"r²SCAN+rVV10": {"valence_band_top_eV": 0.0, "conduction_band_bottom_eV": 1.02}, "HSE06": {"valence_band_top_eV": -0.29, "conduction_band_bottom_eV": 1.19}}, "host_static_permittivity_in_r²SCAN_principal_values": [5.8, 14.8, 14.8], "r²SCAN+rVV10": {"moments_and_shares": "within VASP's atomic spheres", "nearest_atoms_of_the_replaced_atom_Å": {"S": [2.4, 2.4, 2.4, 2.4, 2.4, 2.41]}, "by_charge": {"+1": {"is_settled": false, "nearest_atoms_Å": {"S": [2.33, 2.33, 2.39, 2.4, 2.4, 2.4]}, "guest_off_its_site_Å": 0.26, "largest_move_of_a_host_atom_Å": 0.14, "the_cell's_moment_μB": 0, "highest_filled_orbital": {"eV": -0.32, "percent_on_the_guest": 6}, "lowest_empty_orbital": {"eV": 0.23, "percent_on_the_guest": 17}}, "0": {"is_settled": false, "no_atom_moved_in_this_functional": true, "nearest_atoms_Å": {"S": [2.28, 2.31, 2.34, 2.39, 2.41], "Mo": [2.86]}, "guest_off_its_site_Å": 0.46, "largest_move_of_a_host_atom_Å": 0.34, "the_cell's_moment_μB": 1, "moment_on_the_guest_μB": 0.15, "highest_filled_orbital": {"eV": -0.03, "percent_on_the_guest": 18}, "lowest_empty_orbital": {"eV": 0.42, "percent_on_the_guest": 17}}, "-1": {"no_atom_moved_in_this_functional": true, "nearest_atoms_Å": {"S": [2.28, 2.31, 2.32, 2.36, 2.43], "Mo": [2.76]}, "guest_off_its_site_Å": 0.55, "largest_move_of_a_host_atom_Å": 0.32, "the_cell's_moment_μB": 0, "highest_filled_orbital": {"eV": 0.38, "percent_on_the_guest": 14}, "lowest_empty_orbital": {"eV": 1.03, "percent_on_the_guest": 16}}, "-2": {"no_atom_moved_in_this_functional": true, "nearest_atoms_Å": {"S": [2.29, 2.29, 2.33, 2.34, 2.44], "Mo": [2.75, 2.81]}, "guest_off_its_site_Å": 0.59, "largest_move_of_a_host_atom_Å": 0.31, "the_cell's_moment_μB": 1, "moment_on_the_guest_μB": 0.16, "highest_filled_orbital": {"eV": 0.97, "percent_on_the_guest": 16}, "lowest_empty_orbital": {"eV": 1.21, "percent_on_the_guest": 0}}}}, "HSE06": {"moments_and_shares": "Hirshfeld's and Voronoi's, in our DFT code", "nearest_atoms_of_the_replaced_atom_Å": {"S": [2.39, 2.39, 2.39, 2.39, 2.39, 2.39]}, "by_charge": {"+1": {"nearest_atoms_Å": {"S": [2.32, 2.32, 2.38, 2.38, 2.38, 2.38]}, "guest_off_its_site_Å": 0.27, "largest_move_of_a_host_atom_Å": 0.15, "the_cell's_moment_μB": 0, "highest_filled_orbital": {"eV": -0.39, "percent_on_the_guest": 1}, "lowest_empty_orbital": {"eV": 0.61, "percent_on_the_guest": 13}}, "0": {"nearest_atoms_Å": {"S": [2.26, 2.3, 2.32, 2.38, 2.4], "Mo": [2.84]}, "guest_off_its_site_Å": 0.48, "largest_move_of_a_host_atom_Å": 0.35, "the_cell's_moment_μB": 1, "moment_on_the_guest_μB": 0.12, "highest_filled_orbital": {"eV": -0.2, "percent_on_the_guest": 10}, "lowest_empty_orbital": {"eV": 0.84, "percent_on_the_guest": 11}}, "-1": {"nearest_atoms_Å": {"S": [2.27, 2.29, 2.31, 2.35, 2.43], "Mo": [2.76]}, "guest_off_its_site_Å": 0.55, "largest_move_of_a_host_atom_Å": 0.32, "the_cell's_moment_μB": 0, "highest_filled_orbital": {"eV": 0.32, "percent_on_the_guest": 9}, "lowest_empty_orbital": {"eV": 1.51, "percent_on_the_guest": 12}}, "-2": {"nearest_atoms_Å": {"S": [2.27, 2.28, 2.32, 2.32, 2.44], "Mo": [2.74, 2.8]}, "guest_off_its_site_Å": 0.6, "largest_move_of_a_host_atom_Å": 0.31, "the_cell's_moment_μB": 1, "moment_on_the_guest_μB": 0.15, "highest_filled_orbital": {"eV": 0.98, "percent_on_the_guest": 11}, "lowest_empty_orbital": {"eV": 1.53, "percent_on_the_guest": 0}}}}, "DD-RSH-CAM": {"moments_and_shares": "Hirshfeld's and Voronoi's, in our DFT code", "nearest_atoms_of_the_replaced_atom_Å": {"S": [2.39, 2.39, 2.39, 2.39, 2.39, 2.39]}, "by_charge": {"+1": {"nearest_atoms_Å": {"S": [2.32, 2.32, 2.38, 2.38, 2.38, 2.38]}, "guest_off_its_site_Å": 0.27, "largest_move_of_a_host_atom_Å": 0.15, "the_cell's_moment_μB": 0, "highest_filled_orbital": {"eV": -0.37, "percent_on_the_guest": 1}, "lowest_empty_orbital": {"eV": 0.62, "percent_on_the_guest": 12}}, "0": {"nearest_atoms_Å": {"S": [2.26, 2.3, 2.32, 2.38, 2.4], "Mo": [2.84]}, "guest_off_its_site_Å": 0.48, "largest_move_of_a_host_atom_Å": 0.35, "the_cell's_moment_μB": 1, "moment_on_the_guest_μB": 0.13, "highest_filled_orbital": {"eV": -0.19, "percent_on_the_guest": 9}, "lowest_empty_orbital": {"eV": 0.85, "percent_on_the_guest": 11}}, "-1": {"nearest_atoms_Å": {"S": [2.27, 2.29, 2.3, 2.35, 2.43], "Mo": [2.77]}, "guest_off_its_site_Å": 0.55, "largest_move_of_a_host_atom_Å": 0.32, "the_cell's_moment_μB": 0, "highest_filled_orbital": {"eV": 0.33, "percent_on_the_guest": 8}, "lowest_empty_orbital": {"eV": 1.49, "percent_on_the_guest": 12}}, "-2": {"nearest_atoms_Å": {"S": [2.28, 2.28, 2.32, 2.32, 2.44], "Mo": [2.75, 2.8]}, "guest_off_its_site_Å": 0.59, "largest_move_of_a_host_atom_Å": 0.31, "the_cell's_moment_μB": 1, "moment_on_the_guest_μB": 0.16, "highest_filled_orbital": {"eV": 0.92, "percent_on_the_guest": 10}, "lowest_empty_orbital": {"eV": 1.55, "percent_on_the_guest": 0}}}}}, "structure": {"host": {"relaxed_in": "r²SCAN+rVV10", "relaxed_by": "our DFT code", "cell": {"a": 3.173, "c": 12.436}, "sites": [["Mo", "2c", "1/3", "2/3", 0.25], ["S", "4f", "1/3", "2/3", 0.6249]], "starting_structure": "a measured one from the Crystallography Open Database"}, "defect_in_r²SCAN+rVV10": {"supercell_vectors_Å": [[9.52, 0.0, 0.0], [4.76, 8.244, 0.0], [0.0, 0.0, 12.436]], "the_16_nearest_atoms_from_the_guest_by_charge_Å": {"+1, not settled": [["S", 0.0, 1.71, 1.59], ["S", 0.0, 1.71, -1.59], ["S", -1.47, -1.17, -1.48], ["S", -1.47, -1.17, 1.48], ["S", 1.47, -1.17, -1.48], ["S", 1.47, -1.17, 1.49], ["Mo", 1.56, 2.54, 0.0], ["Mo", -1.57, 2.55, 0.0], ["Mo", 3.15, -0.28, 0.0], ["Mo", -3.17, -0.28, 0.0], ["Mo", -1.55, -3.1, 0.0], ["Mo", 1.54, -3.12, 0.0], ["S", -3.14, 1.55, 1.55], ["S", 3.15, 1.55, -1.55], ["S", -3.15, 1.55, -1.55], ["S", 3.14, 1.55, 1.55]], "0, not settled": [["S", 1.64, -0.67, -1.44], ["S", -1.77, -0.55, -1.37], ["S", 1.48, -0.57, 1.72], ["S", -1.63, -0.44, 1.68], ["S", -0.15, 2.12, -1.13], ["Mo", 1.53, -2.41, 0.19], ["Mo", -1.72, -2.36, 0.21], ["Mo", 3.04, 0.34, 0.23], ["S", -0.15, 2.48, 2.01], ["Mo", -3.33, 0.41, 0.24], ["Mo", 1.41, 3.13, 0.34], ["S", -0.12, -3.32, -1.33], ["Mo", -1.74, 3.16, 0.35], ["S", -0.11, -3.26, 1.77], ["S", 2.99, 2.21, -1.27], ["S", 3.02, 2.18, 1.82]], "-1": [["S", 1.62, -0.61, -1.49], ["S", 1.45, -0.52, 1.72], ["S", -1.82, -0.42, -1.36], ["S", -1.67, -0.28, 1.64], ["S", -0.26, 2.15, -1.1], ["Mo", 1.49, -2.32, 0.17], ["Mo", -1.8, -2.24, 0.2], ["Mo", 2.97, 0.41, 0.2], ["S", -0.26, 2.52, 1.98], ["S", -0.21, -3.21, -1.33], ["Mo", -3.43, 0.54, 0.23], ["Mo", 1.31, 3.22, 0.32], ["S", -0.19, -3.15, 1.74], ["Mo", -1.86, 3.24, 0.33], ["S", 2.89, 2.3, -1.28], ["S", 2.92, 2.26, 1.79]], "-2": [["S", 1.68, -0.52, -1.46], ["S", -1.79, -0.39, -1.38], ["S", 1.53, -0.41, 1.72], ["S", -1.63, -0.25, 1.65], ["S", -0.13, 2.19, -1.08], ["Mo", 1.58, -2.25, 0.18], ["Mo", -1.74, -2.2, 0.2], ["Mo", 3.11, 0.5, 0.21], ["S", -0.14, 2.55, 1.98], ["S", -0.1, -3.14, -1.32], ["Mo", -3.37, 0.59, 0.22], ["S", -0.1, -3.08, 1.75], ["Mo", 1.45, 3.31, 0.33], ["Mo", -1.74, 3.3, 0.34], ["S", 3.01, 2.37, -1.28], ["S", 3.05, 2.34, 1.8]]}}}, "notes": {"on all the methods": ["Charges from +1 to −3 were calculated, in a supercell of 54 atoms whose images lie 9.5 Å apart. There, at one mean-value k-point, away from Γ, VASP relaxed 92 defect structures with PBEsol, and then, with r²SCAN+rVV10, the best at each charge that the defect held. A relaxation stops, often at its first step in the second functional, once it is predicted to gain under 4 meV more in the first or 8 meV in the second (16 after its first step), and that gain is counted. One that runs out of steps may have up to 50 meV left. The size correction (after Kumagai and Oba) uses a static permittivity of 5.8 to 14.8 by axis. That correction takes the crystal as uniform, and served for the search's comparisons of sites, structures and spins in PBEsol and r²SCAN+rVV10, and for relaxation energies. For the formation energies and levels it was then replaced, in each functional and supercell, by a like correction for a Gaussian charge in a stack of dielectric slabs, one for each layer, with 0.7 Å of vacuum between them and the same overall permittivities. That includes a dipole across the nearest gap between layers, whose size was matched to the far atoms' potentials. None of the tests against measurements used the slabs. Of the structures in PBEsol, 60 began from random distortions, at charges of +1, 0, −1, −2 and −3. Where PBEsol left other forms near the best there, the lowest few were relaxed in r²SCAN+rVV10 too. Last, six in PBEsol began from the best structure of a nearby charge. That stage found no clearly lower state that is counted. Since the first supercell's size can decide between close structures, five more of them, at charges of +1 and 0, were relaxed in r²SCAN+rVV10 in a larger one too. No clearly lower state came of that.", "Only the nearest neighbours are listed, so longer bonds may be left out.", "Every value leaves out spin–orbit coupling, which in r²SCAN+rVV10 hardly changes the host's gap.", "The host was relaxed with its symmetry kept. On a coarser k-mesh that both codes took, VASP's gap with the supercell's PAW files differs from our DFT code's in HSE06 by +0.013 eV (+0.9%), and in DD-RSH-CAM by +0.011 eV (+0.7%).", "DD-RSH-CAM's share of exact exchange comes from the electronic permittivity in r²SCAN, and wasn't made self-consistent. Fitted to the screening in the random-phase approximation on r²SCAN's bands, its inverse range is 1.39 Å⁻¹.", "The search can still miss a lower structure. In 91 settled defects of a random sample, twelve further random starting structures at each charge that they held lowered the least energy at some Fermi level by over 0.1 eV in 11, in r²SCAN's first supercell. The median of those falls was 0.4 eV (17% of the gap), and the largest 1.9 eV. Counting unstable charges too, 27 of 424 states fell by over 0.1 eV. This record's values include no such further random structures.", "To scale any error here, 0.1 eV is 6.8% of this crystal's gap in HSE06. The tests and other runs of ours that the methods' notes cite mostly used earlier builds of the programs."], "on r²SCAN+rVV10": ["Aligned by the mean electrostatic potential, HSE06's valence-band top lies 0.29 eV below r²SCAN+rVV10's, and its conduction-band bottom 0.17 eV above r²SCAN+rVV10's, whose gap is 1.02 eV with the supercell's settings. Unless it is said below, a deep level stays put while those edges move, so its depth changes by that edge's shift.", "With r²SCAN+rVV10, VASP also relaxed the states that are stable or nearly so in a larger supercell, of 114 atoms whose images lie 13.8 Å apart, and corrected them likewise. That changed their energies by +0.23 eV at +1, +0.15 eV at 0, +0.15 eV at −1, +0.04 eV at −2 and −0.07 eV at −3. In that cell they and the perfect crystal were last relaxed with four k-points in place of one, which by itself changed their energies by up to 0.01 eV. The results include those changes, while the structures and the relaxation that follows a capture are the first cell's. Any other charge takes the change of the nearest one that was repeated. Counting from the valence-band top, the first cell alone gave (+1/0) at 0.49 eV; (0/−1) at 0.76 eV; (−1/−2) at 1.42 eV. A still larger cell might move (−1/−2) and the formation energy by up to as much again, either way.", "At a charge of −1, it has 5 S at 2.28 to 2.43 Å and 1 Mo at 2.76 Å, where Mo had 6 S at 2.40 Å (of which 1 S is now 3.21 Å away), and lies 0.6 Å off the site. At a charge of −2, with one unpaired electron and 62% of the atoms' spin on two Mo and one Rh, it has 5 S at 2.29 to 2.44 Å and 1 Mo at 2.75 Å, where Mo had 6 S at 2.40 Å (of which 1 S is now 3.23 Å away), and lies 0.6 Å off the site. At a charge of 0, with one unpaired electron and 70% of the atoms' spin on two Mo and one Rh, it has 5 S at 2.28 to 2.41 Å, where Mo had 6 S at 2.40 Å (of which 1 S is now 3.19 Å away), and lies 0.5 Å off the site. At a charge of +1, it has 6 S at 2.33 to 2.40 Å, where Mo had 6 S at 2.40 Å, and lies 0.3 Å off the site.", "At a charge of −1 the defect can capture a hole from the valence-band top, which frees 0.76 eV. The atoms then move, by 1.9 amu^½ Å in mass-weighted distance, and give 0.14 eV to phonons, so the emission peaks at 0.61 eV. By the forces that set off that motion, the phonons' mean energy is 23 meV, and so the Huang–Rhys factor is 6.3. That makes the band 0.13 eV wide at half its height in the cold, and 0.21 eV at 300 K. The two states' parabolas cross 0.66 eV up, which is the classical barrier to capture without light. Any error in HSE06's gap passes into these energies. Stiff modes rule the phonons' mean energy, so the Huang–Rhys factor is a lower bound. This isn't the light of a transition within Rh's own d or f shells, which wasn't calculated. In our tests of an earlier version of this method in GaN, emission peaks were 0.15 to 0.9 eV too low, or 4 to 26% of its gap.", "Each layer's mean position in its plane was held, since in a supercell one defect can make whole layers slide, as it couldn't in a large crystal. Where Rh has a partly filled d or f shell, its levels are less sure, since r²SCAN misplaces such a shell. The spin isn't settled, since in the first supercell, with two unpaired electrons the charge of +1 lies only about 0.13 eV higher than with none; and with three unpaired electrons the charge of 0 lies only about 0.11 eV higher than with one. That near the conduction-band bottom, and at so high a charge, (−1/−2) may not lie in the gap at all, given the error of the correction for the cell's size. No sure result came of the search for a distortion that traps a hole at a charge of −3, so a lower state at a charge of −2 may have been missed.", "The chemical potentials rest on energies at 0 K in r²SCAN+rVV10, by our DFT code, of the elements, the host and any competing phases, each relaxed within its symmetry and searched for lower magnetic states in small cells. Those phases were picked from lists of known and predicted crystals by earlier calculations and learned potentials' estimates, so one may have been missed. Unmeasured cells that seem to be only the host with a little of the guest weren't counted.", "The formation energy depends only on the difference between the two chemical potentials, and other pairs may give the same."], "on HSE06": ["Our DFT code then relaxed the perfect cell and eight of the defect's structures in HSE06, on the same lattice but without dispersion forces. The perfect cell's atoms moved by up to 0.02 Å, which gained 0.14 eV, and the defect's structures were given the same moves beforehand. The valence-band top and the gap of 1.35 eV are HSE06's by our DFT code for the crystal's own cell, whose atoms were relaxed likewise, but on a k-mesh and with its symmetry kept. That narrowed the gap by 0.13 eV.", "At each structure's end our DFT code searched for a lower electronic state, with the net spin free. The atoms were held in that search, so it can miss a state that is lower only once they have moved. For the states that count it found none more than 0.03 eV lower.", "With r²SCAN+rVV10, VASP also relaxed the states that are stable or nearly so in a larger supercell, of 114 atoms whose images lie 13.8 Å apart, and corrected them likewise. That changed their energies by +0.23 eV at +1, +0.15 eV at 0, +0.15 eV at −1, +0.04 eV at −2 and −0.07 eV at −3. In that cell they and the perfect crystal were last relaxed with four k-points in place of one, which by itself changed their energies by up to 0.01 eV. HSE06 wasn't run in that cell, and its energies at those charges are given the same changes. A still larger cell might move a level by up to as much again, either way. Any other charge takes the change of the nearest one that was repeated.", "As the Fermi level rises through the gap, the defect's charge goes from +1 to 0, then −1, then −2. (+1/0) lies 0.35 eV above the valence-band top and 1.00 eV below the conduction-band bottom. (0/−1) lies 0.59 eV above the valence-band top and 0.76 eV below the conduction-band bottom. (−1/−2) lies 1.15 eV above the valence-band top and 0.20 eV below the conduction-band bottom.", "Counting from the valence-band top, the study from r²SCAN+rVV10's energies, in HSE06's gap of 1.48 eV on r²SCAN's structure, has (+1/0) at 0.41 eV; (0/−1) at 0.76 eV; (−1/−2) at 1.31 eV.", "At a charge of −1, it has 5 S at 2.27 to 2.43 Å and 1 Mo at 2.76 Å, where Mo had 6 S at 2.39 Å (of which 1 S is now 3.21 Å away), and lies 0.6 Å off the site. At a charge of 0, with one unpaired electron and 57% of the atoms' spin on two Mo, it has 5 S at 2.26 to 2.40 Å, where Mo had 6 S at 2.39 Å (of which 1 S is now 3.20 Å away), and lies 0.5 Å off the site. At a charge of −2, with one unpaired electron and 31% of the atoms' spin on one Mo, it has 5 S at 2.27 to 2.44 Å and 1 Mo at 2.74 Å, where Mo had 6 S at 2.39 Å (of which 1 S is now 3.24 Å away), and lies 0.6 Å off the site. At a charge of +1, it has 6 S at 2.32 to 2.38 Å, where Mo had 6 S at 2.39 Å, and lies 0.3 Å off the site.", "The defect's own relaxation in HSE06 gained 0.01 eV at +1, 0.01 eV at 0, 0.01 eV at −1, 0.01 eV at −2 and 0.01 eV at −3.", "At a charge of 0 the defect can capture an electron from the conduction-band bottom, which frees 0.76 eV. The atoms then move, by 1.9 amu^½ Å in mass-weighted distance, and give 0.14 eV to phonons, so the emission peaks at 0.62 eV. By the forces that set off that motion, the phonons' mean energy is 23 meV, and so the Huang–Rhys factor is 5.8. That makes the band 0.13 eV wide at half its height in the cold, and 0.20 eV at 300 K. The two states' parabolas cross 0.71 eV up, which is the classical barrier to capture without light. Any error in HSE06's gap passes into these energies. Stiff modes rule the phonons' mean energy, so the Huang–Rhys factor is a lower bound. This isn't the light of a transition within Rh's own d or f shells, which wasn't calculated. This hybrid's light, as it's calculated here, wasn't checked against measurement.", "Each layer's mean position in its plane was held, since in a supercell one defect can make whole layers slide, as it couldn't in a large crystal. Where Rh has a partly filled d or f shell, its levels are less sure, since its starting structures and spins come from semilocal functionals, and a hybrid too can misplace such a shell. That near the conduction-band bottom, and at so high a charge, (−1/−2) may not lie in the gap at all, given the error of the correction for the cell's size. No sure result came of the search for a distortion that traps a hole at a charge of −3, so a lower state at a charge of −2 may have been missed."], "on DD-RSH-CAM": ["Our DFT code then relaxed the perfect cell and eight of the defect's structures in DD-RSH-CAM, on the same lattice but without dispersion forces. The perfect cell's atoms moved by up to 0.02 Å, which gained 0.14 eV, and the defect's structures were given the same moves beforehand. The valence-band top and the gap of 1.38 eV are DD-RSH-CAM's by our DFT code for the crystal's own cell, whose atoms were relaxed likewise, but on a k-mesh and with its symmetry kept. That narrowed the gap by 0.11 eV. DD-RSH-CAM's share of exact exchange falls from 100% at short range to 8% at long range, which is the inverse of the crystal's electronic permittivity, and is half way between at 0.3 Å. Where a band edge is made of d levels whose shell isn't full, DD-RSH-CAM's gap can be far too wide: by 1 to 3 eV in the monoxides from MnO to NiO (Liu et al., 2020, J. Phys.: Condens. Matter 32, 015502). In our tests it is 0.7 eV too wide in TiO₂, whose shell is empty, and in LiCoO₂, whose cobalt has no moment, it is 6.5 eV where HSE06 gives 4.2.", "At each structure's end our DFT code searched for a lower electronic state, with the net spin free. The atoms were held in that search, so it can miss a state that is lower only once they have moved. For the states that count it found none more than 0.03 eV lower.", "With r²SCAN+rVV10, VASP also relaxed the states that are stable or nearly so in a larger supercell, of 114 atoms whose images lie 13.8 Å apart, and corrected them likewise. That changed their energies by +0.23 eV at +1, +0.15 eV at 0, +0.15 eV at −1, +0.04 eV at −2 and −0.07 eV at −3. In that cell they and the perfect crystal were last relaxed with four k-points in place of one, which by itself changed their energies by up to 0.01 eV. DD-RSH-CAM wasn't run in that cell, and its energies at those charges are given the same changes. A still larger cell might move a level by up to as much again, either way. Any other charge takes the change of the nearest one that was repeated.", "As the Fermi level rises through the gap, the defect's charge goes from +1 to 0, then −1, then −2. (+1/0) lies 0.29 eV above the valence-band top and 1.08 eV below the conduction-band bottom. (0/−1) lies 0.61 eV above the valence-band top and 0.76 eV below the conduction-band bottom. (−1/−2) lies 1.13 eV above the valence-band top and 0.25 eV below the conduction-band bottom.", "Counting from the valence-band top, the study from r²SCAN+rVV10's energies, in HSE06's gap of 1.5 eV, has (+1/0) at 0.41 eV; (0/−1) at 0.76 eV; (−1/−2) at 1.31 eV. That puts (+1/0) 1.07 eV, (0/−1) 0.72 eV and (−1/−2) 0.17 eV below HSE06's conduction-band bottom.", "At a charge of −1, it has 5 S at 2.27 to 2.43 Å, where Mo had 6 S at 2.39 Å (of which 1 S is now 3.21 Å away), and lies 0.6 Å off the site. At a charge of 0, with one unpaired electron and 57% of the atoms' spin on two Mo, it has 5 S at 2.26 to 2.40 Å, where Mo had 6 S at 2.39 Å (of which 1 S is now 3.20 Å away), and lies 0.5 Å off the site. At a charge of −2, with one unpaired electron and 58% of the atoms' spin on three Mo, it has 5 S at 2.28 to 2.44 Å and 1 Mo at 2.75 Å, where Mo had 6 S at 2.39 Å (of which 1 S is now 3.23 Å away), and lies 0.6 Å off the site. At a charge of +1, it has 6 S at 2.32 to 2.38 Å, where Mo had 6 S at 2.39 Å, and lies 0.3 Å off the site.", "The defect's own relaxation in DD-RSH-CAM gained 0.01 eV at +1, 0.01 eV at 0, 0.01 eV at −1, 0.01 eV at −2 and 0.01 eV at −3.", "At a charge of 0 the defect can capture an electron from the conduction-band bottom, which frees 0.76 eV. The atoms then move, by 1.8 amu^½ Å in mass-weighted distance, and give 0.12 eV to phonons, so the emission peaks at 0.64 eV. By the forces that set off that motion, the phonons' mean energy is 23 meV, and so the Huang–Rhys factor is 5.4. That makes the band 0.13 eV wide at half its height in the cold, and 0.19 eV at 300 K. The two states' parabolas cross 0.82 eV up, which is the classical barrier to capture without light. Any error in DD-RSH-CAM's gap passes into these energies. Stiff modes rule the phonons' mean energy, so the Huang–Rhys factor is a lower bound. This isn't the light of a transition within Rh's own d or f shells, which wasn't calculated. This hybrid's light, as it's calculated here, wasn't checked against measurement.", "Each layer's mean position in its plane was held, since in a supercell one defect can make whole layers slide, as it couldn't in a large crystal. Where Rh has a partly filled d or f shell, its levels are less sure, since its starting structures and spins come from semilocal functionals, and a hybrid too can misplace such a shell. That near the conduction-band bottom, and at so high a charge, (−1/−2) may not lie in the gap at all, given the error of the correction for the cell's size. No sure result came of the search for a distortion that traps a hole at a charge of −3, so a lower state at a charge of −2 may have been missed."]}, "run_times": ["HSE06 single point, with a search for lower states, in our DFT code (54 atoms): 16 s on one H100.", "HSE06 relaxation, with a search for lower states, in our DFT code (54 atoms): 13 s on one H100.", "HSE06 band edges of the host in our DFT code, 2 runs (6 atoms): 10 to 11 s each on 16 vCPUs (AMD EPYC).", "HSE06 relaxation of the host's own cell in our DFT code (6 atoms): 13 s on 8 vCPUs (AMD EPYC).", "HSE06 relaxation, with a search for lower states, in our DFT code, 8 runs (54 atoms): 395 to 1,500 s each on 8 vCPUs (AMD EPYC, Intel Xeon).", "DD-RSH-CAM single point, with a search for lower states, in our DFT code (54 atoms): 32 s on one H100.", "DD-RSH-CAM relaxation, with a search for lower states, in our DFT code (54 atoms): 18 s on one H100.", "DD-RSH-CAM band edges of the host in our DFT code, 2 runs (6 atoms): 11 s each on 16 vCPUs (AMD EPYC).", "DD-RSH-CAM relaxation of the host's own cell in our DFT code (6 atoms): 11 s on 8 vCPUs (AMD EPYC).", "DD-RSH-CAM relaxation, with a search for lower states, in our DFT code, 8 runs (54 atoms): 493 to 2,472 s each on 8 vCPUs (AMD EPYC, Intel Xeon).", "HSE06 single point, with a search for lower states, in our DFT code (54 atoms): 9 s on one H200.", "DD-RSH-CAM single point, with a search for lower states, in our DFT code (54 atoms): 11 s on one H200.", "HSE06 single point of a reference in our DFT code, 2 runs (1 atoms): 16 to 25 s each on 8 vCPUs (AMD EPYC).", "r²SCAN+rVV10 single point, with a search for lower states, in our DFT code, 5 runs (54 atoms): 63 to 137 s each on 8 vCPUs (AMD EPYC, Intel Xeon).", "r²SCAN+rVV10 single point of a reference in our DFT code, 2 runs (1 atoms): 3 to 4 s each on 8 vCPUs (AMD EPYC).", "G₀W₀ of the host in our DFT code (6 atoms): 5 s on 32 vCPUs (AMD EPYC).", "G₀W₀ of a doped supercell in our DFT code, 2 runs (54 atoms): 66 to 67 s each on 16 vCPUs (AMD EPYC)."]}